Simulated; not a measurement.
{"formula": "Sr2Pd4Ga3Al", "space_group": "P-4m2", "property": "phonon-limited electrical resistivity", "method": {"name": "Harmonic phonons and their coupling to the electrons by linear response in r²SCAN, without spin–orbit coupling, and then the Boltzmann equation, whose result our own script scales to the converged plasma energy", "program": "dft", "known_error": "In our tests it gave 0.35 to 1.6 times the measured resistivities of 37 compounds, and typically 0.85 times."}, "notes": ["Ga and Al are ordered here on sites with like surroundings, over which a real sample may mix them at random. The resistivity is the ordered model's. Scattering by disorder is left out, and can far outweigh the phonons', so the disordered alloy's may be many times higher.", "The mesh of phonons stands for a supercell 12 Å wide. The electrons' smearing of 0.4 eV, with which the phonons were calculated, can hide a weak charge-density wave. For the sums over the Fermi surface, the phonons and their coupling were interpolated onto a much denser mesh.", "The resistivity that is given without an axis is the inverse of the conductivity's mean over directions, the mean free path is a mean too, and the plasma energy a root mean square.", "Spin fluctuations are left out, and if they are strong here they would add to the resistivity.", "In our tests on 20 superconductors, λ in r²SCAN was typically 1.5 times the value inferred from experiment."], "caution": "Some of these results are doubtful; see the notes after them.", "structure": {"cell": {"a": 4.435, "c": 10.139}, "sites": [["Sr", "2g", 0, 0.5, 0.2435], ["Pd", "1a", 0, 0, 0], ["Pd", "1b", 0.5, 0.5, 0], ["Pd", "2g", 0, 0.5, 0.6276], ["Ga", "1c", 0.5, 0.5, 0.5], ["Ga", "2g", 0, 0.5, 0.8796], ["Al", "1d", 0, 0, 0.5]], "relaxed_in": "r²SCAN", "starting_structure": "a calculated one from the Alexandria database"}, "values": {"resistivity_300K_microohm_cm": 29, "resistivity_by_axis_300K_microohm_cm": {"a": 25, "c": 47}, "resistivity_rise_300K_percent_per_K": 0.35, "resistivity_77K_microohm_cm": 6.1, "resistivity_of_8nm_wire_along_best_of_three_axes_300K_microohm_cm": 38, "current_weighted_mean_free_path_300K_nm": 5.2, "drude_lifetime_300K_fs": 6.9, "electronic_thermal_conductivity_by_wiedemann_franz_300K_W_per_m_K": 25, "plasma_energy_eV": 4.9, "plasma_energy_by_axis_eV": {"a": 5.4, "c": 3.8}, "root_mean_square_fermi_speed_1e6_m_per_s": 0.61, "states_of_both_spins_at_fermi_level_per_eV_per_atom": 0.5, "electron_phonon_coupling_lambda": 0.58, "transport_electron_phonon_coupling": 0.6, "phonon_energy_below_which_half_of_the_transport_coupling_lies_meV": 8.1, "phonon_energy_below_which_half_of_the_resistivity_at_77K_lies_meV": 6.2}, "ground_state": {"method": "r²SCAN", "program": "dft", "energy_above_hull_meV_per_atom": 30, "magnetic_order": "none"}, "notes_on_the_results": {"notes": ["In μΩ cm, the resistivity is 1207 times the transport coupling, λ_tr, over the square of the plasma energy in eV, times 0.98 for how fully 300 K excites the phonons, and times 1.00 for the rest: the current favours the states that scatter least, and the bands change within kT of the Fermi level. The rise with temperature and the value at 77 K are by Ziman's formula, which at 77 K lay 10 to 80% above the full Boltzmann equation in our tests.", "The wire is a square one along a, the best of three directions at right angles, whose walls scatter every electron diffusely. Wires in other directions may differ: in our two tests on cubic metals, they gave up to 7% more in NiAl, and about twice as much in ReO₃.", "The mean free path isn't scaled to the converged plasma energy, and its convergence with the mesh for the Fermi surface wasn't checked. With an eighth of the points on the mesh for the Fermi surface, the resistivity comes out within 1%, and the wire's differs by under 1%. The full mesh's density of states is within 3% of the converged one. The phonons' own mesh wasn't refined. At q = (0, 0, 0.5), q = (0.5, 0, 0.5) and q = (0.5, 0.5, 0.5) in the reciprocal axes of the cell that is given, where a distortion would double the primitive cell, the phonons are merely interpolated, so an instability there could be missed."]}, "run_times": {"this_property": ["r²SCAN single point, 2 runs (10 atoms): 20 s (75 k-points) and 33 s (432 k-points) on 4 vCPUs (Intel Xeon).", "r²SCAN relaxation (10 atoms, 196 k-points, 6 steps): 9 s on 16 vCPUs (Intel Xeon).", "r²SCAN DFPT electron–phonon coupling with its ground state, Boltzmann resistivity and Eliashberg equations (10 atoms, 216 k-points, 8-point q-mesh, 4,096-point fine k- and q-mesh): 33 min on 60 vCPUs (Intel Xeon).", "Together these used 33 vCPU-hours."]}}